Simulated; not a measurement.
{"formula": "ZrGeF6", "space_group": "Fm-3m", "property": "elastic stiffness", "method": {"name": "r²SCAN, from the stresses under strains of about 1% with the atoms relaxed, at 0 K", "program": "dft", "known_error": "In our tests of r²SCAN on semiconductors and insulators without moments, the bulk modulus was typically 6% from the measured one (167 crystals), and the shear modulus 4%, mostly too high (57)."}, "notes": ["The constants are the independent ones, in Voigt's notation.", "The first three moduli are a polycrystal's, as Hill's means of Reuss's and Voigt's bounds, and they give the sound speeds and the Debye temperature. The hydrostatic bulk modulus is a single crystal's, in the limit of zero pressure. The minimum conductivity is Cahill's estimate of what vibrations alone would carry in the same solid fully disordered, at high temperature, and isn't the crystal's.", "An elastically stable crystal can still have unstable vibrations.", "The remaining notes are on the crystal's structure and ground state.", "The gap of a halide in r²SCAN is typically 25 to 35% too narrow, by our tests."], "caution": "Some of these results are doubtful; see the notes after them.", "values": {"bulk_modulus_GPa": 64.0, "shear_modulus_GPa": 17.6, "young_modulus_GPa": 48.4, "poisson_ratio": 0.37, "elastically_stable": true, "elastic_constants_GPa": {"C11": 138, "C12": 27.2, "C44": 6.1}, "density_g_per_cm3": 3.0, "hydrostatic_bulk_modulus_GPa": 64.0, "bulk_modulus_bounds_GPa": [64.0, 64.0], "shear_modulus_bounds_GPa": [9.4, 25.8], "universal_anisotropy_index": 8.7, "bulk_over_shear_modulus": 3.64, "young_moduli_along_x_y_z_GPa": [129, 129, 129], "linear_compressibilities_along_x_y_z_per_TPa": [5.21, 5.21, 5.21], "longitudinal_sound_speed_km_per_s": 5.4, "transverse_sound_speed_km_per_s": 2.42, "mean_sound_speed_km_per_s": 2.73, "debye_temperature_K": 304, "minimum_lattice_thermal_conductivity_W_per_m_K": 0.79}, "structure": {"cell": {"a": 8.504}, "sites": [["Zr", "4a", 0, 0, 0], ["Ge", "4b", 0.5, 0.5, 0.5], ["F", "24e", 0.2371, 0, 0]], "relaxed_in": "r²SCAN", "starting_structure": "a calculated one from the Alexandria database"}, "ground_state": {"method": "r²SCAN", "program": "dft", "energy_above_hull_meV_per_atom": 119, "magnetic_order": "none"}, "notes_on_the_results": {"notes": ["The crystal is so anisotropic that its polycrystal's shear modulus, and what follows from that, is only a rough guide.", "The remaining notes are on the crystal's structure and ground state.", "Another structure of this formula, one built by analogy with a form of ZrSnF₆, in space group P2/c, lies 106 meV per atom below the crystal."]}, "run_times": {"this_property": ["r²SCAN relaxation in a fixed cell for the elastic constants, 3 runs (8 atoms, 5×5×5 k-mesh): from 6 s (1 step) to 14 s (3 steps) on 4 vCPUs (AMD EPYC), summing to 32 s."]}}